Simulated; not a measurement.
{"formula": "YFeAl", "space_group": "Amm2", "property": "orbital make-up of the electronic states", "method": {"name": "r²SCAN, with Löwdin's projections of the states", "program": "our DFT code", "known_error": "In our tests on 61 crystals, our DFT code and VASP agreed within 0.05 eV on a centre and 1 point on a share nine times in ten, but another choice of orbitals often changes a share by 10 to 60% of itself, and typically moves a centre by 0.1 eV, or by 0.3 for an early metal's d and 0.7 for a metal's p."}, "notes": ["Our DFT code projects the states on free atoms' orbitals, made orthogonal by Löwdin's method, and our own script averages over energy, so counts and shares are approximate.", "A shell's centre is the mean energy of the middle 80% of its filled states, over all its element's atoms, and its marks are the means around their 10% and 90% points. Its count includes its share of the bonds, so a formally empty shell has one too.", "Energies are from the Fermi level, and states are counted down to −12 eV, or −17 for Y 4d and Al 3p. A shell may have gaps between its marks, so its centre is a mean and needn't be a level. Weight in a distant band can pull a mark far out, and the centre too.", "Densities of states are of both spins, and are converged to about 5%, except beside narrow peaks and in dips. Those at the Fermi level are averaged over about 0.1 eV, so beside a steep edge they take in its tail.", "The rest of the states lies in shells that aren't named, such as most elements' outer s, or in no orbital, as between the atoms. Most metals' empty p shells aren't projected on, so their neighbours' counts and shares take in part of that weight.", "The d shell of Y is wide enough to take in part of the neighbours' states, so its weight in the filled states and at the Fermi level can be too high.", "The remaining notes are on the crystal's structure and ground state.", "r²SCAN puts the magnetic metals Cr, Fe and Co too low in energy beside many of their compounds, so one that has been made can seem unstable, most of all where that element is among its competing phases.", "r²SCAN can give a metal moments that are too large, or that the real one lacks, and can choose the wrong order."], "structure": {"cell": {"a": 8.663, "b": 5.484, "c": 9.451}, "sites": [["Y", "4c", 0.1842, 0, 0], ["Y", "4c", 0.3032, 0, 0.3321], ["Fe", "4c", 0.241, 0, 0.6722], ["Fe", "4d", 0, 0.2277, 0.7523], ["Al", "2a", 0, 0, 0.5044], ["Al", "2b", 0.5, 0, 0.8325], ["Al", "4e", 0.5, 0.2458, 0.5852]], "relaxed_in": "r²SCAN", "starting_structure": "a calculated one from the Alexandria database"}, "values": {"filled_shells": {"Y 4d": {"electrons_per_atom": 2.2, "centre_eV": -1.86, "lower_mark_eV": -4.8, "upper_mark_eV": -0.3}, "Fe 3d": {"electrons_per_atom": 6.7, "centre_eV": -2.46, "lower_mark_eV": -3.8, "upper_mark_eV": -0.6}, "Al 3p": {"electrons_per_atom": 2.5, "centre_eV": -2.65, "lower_mark_eV": -6.0, "upper_mark_eV": -0.6}}, "states_at_the_fermi_level_per_eV_per_atom": 0.57, "mean_states_per_eV_per_atom_in_ranges_from_the_fermi_level": {"−1.5 to 0 eV": 0.92, "−0.3 to 0 eV": 0.7, "0 to 0.3 eV": 0.5, "0 to 1.5 eV": 0.78}, "shares_at_the_fermi_level_percent": {"Y 4d": 36, "Fe 3d": 34, "Al 3p": 16, "the rest": 15}, "states_at_the_fermi_level_per_eV_per_atom_of_its_element": {"Y 4d": 0.61, "Fe 3d": 0.59, "Al 3p": 0.27}}, "ground_state": {"method": "r²SCAN", "program": "our DFT code", "energy_above_hull_meV_per_atom": 32, "magnetic_order": "antiferromagnetic"}, "notes_on_the_results": {"notes": ["Within 1.5 eV of the Fermi level the density of states, per eV and atom and averaged over about 0.1 eV, is highest (1.18) at −0.75 eV. It stays above half of that from −1.83 to −0.03 eV, which reaches beyond those 1.5 eV. Within 1.5 eV of the Fermi level it is lowest (0.46) at +0.15 eV."]}, "run_times": {"this_property": ["Our DFT code, r²SCAN single point with density of states (24 atoms, 7×7×7 k-mesh, 13×13×13 k-mesh for the density of states, spin-polarised): 8.4 min on 16 vCPUs (Intel Xeon)."]}}